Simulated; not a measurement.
{"formula": "CmHO", "space_group": "F-43m", "property": "band gap", "method": {"name": "HSE06, without phonons or spin–orbit coupling, but for the values that name the coupling", "program": "dft", "known_error": "We have no test on such magnets, and in our tests on four magnetic dioxides of actinides HSE06 missed the measured gap by 0.3 eV on average."}, "notes": ["Whether the gap is direct is judged in the zone of the magnetic cell, which is 4 times as large as the crystal's primitive cell and folds its bands.", "That is with the moments along c, and is only an estimate, since a magnet's band edges may be other states in the two methods.", "The remaining notes are on the crystal's structure and ground state.", "Nearly all the compounds of Cm from which the hull is built are copies of like elements' compounds, so a missing competing phase is likelier than usual.", "r²SCAN can choose the wrong magnetic order, or give one to a crystal that really has none."], "values": {"band_gap_eV": 3.62, "gap_type": "indirect", "least_direct_gap_eV": 4.02, "band_gap_with_spin_orbit_eV": 3.38}, "structure": {"cell": {"a": 5.468}, "sites": [["Cm", "4a", 0, 0, 0], ["O", "4c", 0.25, 0.25, 0.25], ["H", "4d", 0.75, 0.75, 0.75]], "relaxed_in": "r²SCAN", "starting_structure": "a guess, made by putting other elements into another crystal's structure, with its cell estimated from like compounds, by learned potentials and a fit to DFT's volumes"}, "ground_state": {"method": "r²SCAN", "program": "dft", "energy_above_hull_meV_per_atom": 0, "band_gap_eV": 2.38, "band_gap_with_spin_orbit_eV": 2.14, "magnetic_order": "antiferromagnetic"}, "notes_on_the_results": {"notes": ["The gap with spin–orbit coupling is HSE06's, less the 0.24 eV that the coupling takes from the gap in r²SCAN on this structure."]}, "run_times": {"this_property": ["HSE06 single point with band energies (12 atoms, 75 k-points, bands at 7 k-points, spin-polarised): 2.9 min on 16 vCPUs (Intel Xeon)."]}}